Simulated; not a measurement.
{"formula": "DyCdGa", "space_group": "P-62m", "property": "plasma frequency and Fermi velocity", "method": {"name": "r²SCAN", "program": "Our DFT code and BoltzTraP2 26.3.1", "known_error": "In our tests on 28 metals, its plasma frequencies missed the measured ones by 13% in the median and were mostly too high, most of all in the magnets Fe and FeSn, at 1.7 and 2.6 times the measured."}, "notes": ["BoltzTraP2 interpolated the bands from 1540 irreducible k-points. The sums over the Fermi surface are at 300 K, without spin–orbit coupling. The plasma frequency is Drude's, unscreened. All electrons are taken to have one mean free path λ, which isn't calculated. Correlations that make electrons heavier are left out.", "The remaining notes are on the crystal's structure and ground state.", "Dy is calculated as trivalent, with its 4f electrons held in the core, so their moment and levels are left out. Its PAW file is pslibrary's, regenerated with an added f projector that was set by agreement with VASP."], "values": {"plasma_frequency_eV": 1.75, "rms_fermi_velocity_1e5_m_per_s": 4.63, "resistivity_times_mean_free_path_1e-16_ohm_m2": 79.1, "lowest_plasma_frequency_eV": 1.24, "highest_plasma_frequency_eV": 2.46, "resistivity_times_mean_free_path_along_best_axis_1e-16_ohm_m2": 41.4, "resistivity_times_mean_free_path_along_worst_axis_1e-16_ohm_m2": 145}, "structure": {"cell": {"a": 7.196, "c": 4.373}, "sites": [["Dy", "3f", 0.4241, 0, 0], ["Cd", "3g", 0.7511, 0, 0.5], ["Ga", "1a", 0, 0, 0], ["Ga", "2d", "1/3", "2/3", 0.5]], "relaxed_in": "r²SCAN", "starting_structure": "a calculated one from the Materials Project"}, "ground_state": {"method": "r²SCAN", "program": "our DFT code", "energy_above_hull_meV_per_atom": 0, "magnetic_order_without_4f_moments": "none"}, "notes_on_the_results": {"notes": ["The plasma frequency is 1.24 eV in the ab plane and 2.46 along c, with a root mean square of 1.75. On their own k-mesh, these sums have 0.12 states per eV and atom at the Fermi level.", "The resistivity times λ is 145 × 10⁻¹⁶ Ω m² in the ab plane and 41.4 along c, with a harmonic mean of 79.1."]}, "run_times": {"this_property": ["Our DFT code, r²SCAN single point with band energies, 2 runs (9 atoms, 324 k-points): 26 s (bands at 48 k-points) and 32 s (bands at 96 k-points) on 4 vCPUs (AMD EPYC).", "Our DFT code, r²SCAN single point with band energies, 7 runs (9 atoms, 324 k-points): from 15 s (bands at 320 k-points) to 58 s (bands at 1,540 k-points) on 16 vCPUs (AMD EPYC), summing to 3.1 min.", "BoltzTraP2, band interpolation and Boltzmann transport, 5 runs (9 atoms, 6 bands): from 3 s (48 irreducible k-points) to 22 s (1,540 irreducible k-points) on 4 vCPUs (AMD EPYC), summing to 37 s.", "Together these used 57 vCPU-minutes."]}}